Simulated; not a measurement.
{"reaction": "Sb(tBu)Cl2 → SbCl2 + tBu", "what": "Loss of tBu from (tert-butyl)dichloroantimony as a radical, in the gas", "ligands": {"tBu": "tert-butyl"}, "about": "Each species is calculated as one uncharged molecule in vacuum, in its lowest form found, whatever its form in a real solid, liquid or vapour. Molecules are chosen to fill series, and some have never been made.", "series": ["Loss of tBu from M(tBu)Cl2 as a radical, in the gas", "Loss of X from SbCl2X as a radical, in the gas", "Loss of tBu from Sb(tBu)Z2 as a radical, in the gas"], "method": {"program": "The DFT code, in Gaussian basis sets, with all electrons and scalar relativity (X2C).", "structures": "Shapes, conformers and spins were searched with the learned potential OrbMol-v2. The lowest few of each spin were then relaxed in PBE0-D3(BJ), which also gave the harmonic vibrations. That used x2c-TZVPPall on C and H, and the energies' basis on other atoms.", "energies": "Single points on those structures, each with a search for lower electronic states, in x2c-TZVPPall (quadruple zeta from K on) with added diffuse functions, and with no counterpoise correction. Open shells are unrestricted, and so is a singlet where that lowers it. Each species has the spin that is lowest in ωB97M-V, which is the main method. ωB97M(2) is a double hybrid.", "CCSD(T)": "On restricted Hartree–Fock orbitals, in x2c-TZVPPall, plus MP2's change on going to x2c-QZVPPall with added diffuse functions. Hf to Hg instead have cc-pwCVTZ-PP and cc-pwCVQZ-PP, with core potentials. The valence is correlated, with any shells just under it, and the rest is frozen. It isn't extrapolated to a complete basis.", "thermal_terms": "An ideal gas at 1 bar, of rigid rotors with PBE0-D3(BJ)'s unscaled harmonic vibrations. The entropy of modes under about 100 cm⁻¹ is damped by Grimme's formula. Only one conformer counts, so entropies and free energies of floppy molecules are rough. All the methods share these terms, and the spin–orbit shift.", "charges_and_bond_orders": "Intrinsic charges and spin populations come from the DFT code's own form of intrinsic atomic orbitals, and bond orders are Wiberg–Mayer indices in similar orbitals.", "spin_orbit_coupling": "Its shift is that of self-consistent two-component PBE0, in a triple-zeta basis with spin–orbit core potentials on heavy atoms. A light degenerate radical has its first-order lowering instead, and a free F, Cl or Br atom has its hydride's shift plus that lowering (an atom's from the DFT code's built-in PBE atom)."}, "check_against_measurements": "On 36 measured main-group bond enthalpies (nearly all to H, halogens or alkyls, and none of them to Ga or In), ωB97M-V is off by a mean of 10 kJ/mol (3.1%), and passes the marks that were set beforehand. Its changes between like molecules are 18% off, and 40 of the 40 clear ones have the right sign. The other methods' mean errors are PBE0-D3(BJ) 4.7% on 39, r²SCAN-D4 5.4% on 39, ωB97M(2) 3.3%, CCSD(T) 3.3% on 38. Cases that the two ωB97M functionals were probably fitted to don't count for those.", "check_of_the_search": "Of 139 random reactions that were searched again, with 2.5 times the effort and other random starts, 0 of 263 species and 2 of 32 saddles came out over 4 kJ/mol lower. The largest fall in a barrier was 41 kJ/mol (13%). The reaction enthalpies moved by a mean of 0.1 kJ/mol (0.04%). That leaves out 1 whose repeat hadn't ended.", "products_less_reactants": {"enthalpy_at_298_K_kJ_per_mol": {"ωB97M-V": 218.4, "PBE0-D3(BJ)": 208.2, "r²SCAN-D4": 191.8, "ωB97M(2)": 231.8, "CCSD(T)": 230.4}, "agreement": "The 5 values agree on its sign. They span 40 kJ/mol, or 18% of ωB97M-V's.", "its_parts_kJ_per_mol": {"ωB97M-V electronic energy": 229.8, "spin–orbit shift": -0.9, "PBE0-D3(BJ) zero-point energy": -12.8, "heating to 298 K": 2.2}, "PBE0-D3(BJ)_entropy_at_298_K_J_per_mol_K": 198, "ωB97M-V_Gibbs_energy_at_1_bar_kJ_per_mol": {"298 K": 159, "500 K": 119, "700 K": 79}, "D3(BJ)_dispersion's_part_of_PBE0's_value_kJ_per_mol": 21.9}, "the_broken_bond_in_PBE0-D3(BJ)": {"ligand": "tBu", "distances_Å": {"Sb–C": 2.187}, "bond_order": 0.85, "relaxed_force_constant_N_per_m": 172, "ligand's_intrinsic_charge_e": -0.16, "ligand's_Bader_charge_e": -0.24, "electronic_energy_to_part_the_unrelaxed_fragments_kJ_per_mol": 246, "their_relaxation_afterwards_kJ_per_mol": {"the rest": 0, "the ligand": -27}}, "ceilings_on_the_rate": {"method": "A rough ceiling, as no path was searched: the equilibrium constant, times the rate at which the two products would rejoin if every collision of hard spheres 5 Å across did so, and at most kT/h. A barrier to rejoining, a change of spin or the need to line up makes the real rate lower, perhaps by powers of ten. It's the forward rate alone, in the high-pressure limit, so a small molecule at a reactor's pressure can be far slower, and a surface far faster. The rates aren't checked against measurements, and an error of 10 kJ/mol changes one 8-fold at 300 °C. The methods share their entropies, whose error can be tenfold too, and isn't in the spread.", "200 °C": {"log10_of_the_rate_per_s": {"ωB97M-V": -3.9, "PBE0-D3(BJ)": -2.8, "r²SCAN-D4": -1.0, "ωB97M(2)": -5.4, "CCSD(T)": -5.3}, "spread_across_methods_in_powers_of_ten": 4.4, "in_ωB97M-V": {"set_by": "the products' parting", "ΔH_kJ_per_mol": 216, "log10_of_the_prefactor_of_exp(−ΔH/RT)_per_s": 20.0}}, "300 °C": {"log10_of_the_rate_per_s": {"ωB97M-V": 0.2, "PBE0-D3(BJ)": 1.2, "r²SCAN-D4": 2.6, "ωB97M(2)": -1.0, "CCSD(T)": -0.9}, "spread_across_methods_in_powers_of_ten": 3.6, "in_ωB97M-V": {"set_by": "the products' parting", "ΔH_kJ_per_mol": 215, "log10_of_the_prefactor_of_exp(−ΔH/RT)_per_s": 19.8}}, "400 °C": {"log10_of_the_rate_per_s": {"ωB97M-V": 3.1, "PBE0-D3(BJ)": 3.9, "r²SCAN-D4": 5.2, "ωB97M(2)": 2.1, "CCSD(T)": 2.2}, "spread_across_methods_in_powers_of_ten": 3.1, "in_ωB97M-V": {"set_by": "the products' parting", "ΔH_kJ_per_mol": 214, "log10_of_the_prefactor_of_exp(−ΔH/RT)_per_s": 19.7}}}, "species": [{"species": "Sb(tBu)Cl2", "name": "(tert-butyl)dichloroantimony", "formula": "C4H9Cl2Sb", "spin": "singlet", "starts_relaxed": {"by the learned potential": 24, "by DFT, until clearly higher": 1}, "in_PBE0-D3(BJ)": {"bonds_to_the_centre": [{"ligand": "tBu", "count": 1, "distances_Å": {"Sb–C": 2.187}, "bond_order": 0.85, "relaxed_force_constant_N_per_m": 172, "ligand's_intrinsic_charge_e": -0.16}, {"ligand": "Cl", "count": 2, "distances_Å": {"Sb–Cl": 2.354}, "bond_order": 0.84, "relaxed_force_constant_N_per_m": 204, "ligand's_intrinsic_charge_e": -0.38}], "angles_degrees": {"C–Sb–Cl": [96], "Cl–Sb–Cl": [98]}, "centre's_charge_e": {"intrinsic": 0.92, "Bader": 1.37}, "dipole_moment_D": 3.31, "highest_filled_level_eV": -7.13, "orbital_gap_eV": 5.65, "zero_point_energy_kJ_per_mol": 324.0, "entropy_at_298_K_J_per_mol_K": 425, "strongest_harmonic_infrared_bands_[cm⁻¹,km/mol]": [[350, 67], [363, 31], [1191, 36], [3023, 95], [3084, 41]], "atoms_Å": "Sb 0.000 0.000 0.000; C -2.827 0.026 -0.941; C -1.524 -0.559 -1.466; C -1.564 -2.080 -1.452; C -1.205 -0.031 -2.850; H -2.803 1.118 -0.925; H -3.066 -0.328 0.067; H -3.655 -0.277 -1.591; H -0.626 -2.513 -1.806; H -1.774 -2.482 -0.456; H -2.362 -2.433 -2.115; H -1.996 -0.337 -3.544; H -1.150 1.058 -2.865; H -0.260 -0.426 -3.225; Cl 0.057 2.288 -0.547; Cl 1.850 -0.705 -1.273"}}, {"species": "SbCl2", "name": "antimony dichloride", "formula": "Cl2Sb", "spin": "doublet", "⟨S²⟩_in_ωB97M-V": 0.754, "starts_relaxed": {"by the learned potential": 8, "by DFT, until clearly higher": 3}, "in_PBE0-D3(BJ)": {"bonds_to_the_centre": [{"ligand": "Cl", "count": 2, "distances_Å": {"Sb–Cl": 2.336}, "bond_order": 0.94, "relaxed_force_constant_N_per_m": 220, "ligand's_intrinsic_charge_e": -0.35}], "angles_degrees": {"Cl–Sb–Cl": [98]}, "centre's_charge_e": {"intrinsic": 0.7, "Bader": 1.08}, "centre's_intrinsic_spin_population": 0.9, "dipole_moment_D": 2.43, "highest_filled_level_eV": -6.36, "orbital_gap_eV": 3.0, "zero_point_energy_kJ_per_mol": 5.2, "entropy_at_298_K_J_per_mol_K": 310, "strongest_harmonic_infrared_bands_[cm⁻¹,km/mol]": [[126, 2], [361, 79], [379, 32]], "atoms_Å": "Sb 0.000 0.000 0.000; Cl 1.176 -1.853 0.801; Cl -2.117 -0.566 0.812"}}, {"species": "tBu", "name": "tert-butyl radical", "formula": "C4H9", "smiles": "C[C](C)C", "spin": "doublet", "⟨S²⟩_in_ωB97M-V": 0.754}], "run_times": ["search over shapes, conformers and spins, with the learned potential OrbMol-v2, 3 runs (3 to 16 atoms): 9 to 52 s each on 4 vCPUs (AMD EPYC).", "PBE0-D3(BJ) relaxations and vibrations, in the DFT code (16 atoms): 174 s on 8 vCPUs (AMD EPYC).", "single points in four functionals, with PBE0's charges and bond orders, in the DFT code (16 atoms): 145 s on 8 vCPUs (AMD EPYC).", "PBE0-D3(BJ) relaxations and vibrations, in the DFT code, 2 runs (3 to 13 atoms): 42 to 115 s each on 4 vCPUs (AMD EPYC).", "single points in four functionals, with PBE0's charges and bond orders, in the DFT code, 2 runs (3 to 13 atoms): 29 to 39 s each on 4 vCPUs (AMD EPYC).", "PBE0 single points without and with spin–orbit coupling, in the DFT code (16 atoms): 14 s on 8 vCPUs (AMD EPYC).", "CCSD(T) in a triple-zeta basis, and MP2 in a quadruple-zeta one, in the DFT code (16 atoms): 260 s on 16 vCPUs (AMD EPYC).", "PBE0 single points without and with spin–orbit coupling, in the DFT code, 2 runs (3 to 13 atoms): 18 to 26 s each on 4 vCPUs (AMD EPYC).", "CCSD(T) in a triple-zeta basis, and MP2 in a quadruple-zeta one, in the DFT code, 2 runs (3 to 13 atoms): 17 to 83 s each on 8 vCPUs (AMD EPYC).", "PBE0-D3(BJ) single points of the two unrelaxed fragments, in the DFT code (3 atoms): 7 s on 4 vCPUs (AMD EPYC)."]}